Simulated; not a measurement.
{"formula": "ZnPtRh2O6", "space_group": "Cmmm", "property": "band gap", "method": {"name": "HSE06, without phonons or spin–orbit coupling", "program": "dft", "known_error": "In our tests HSE06 left no gap in two magnets that are measured to have one of about 1 eV or more."}, "notes": ["The calculation keeps the crystal's symmetry, so it could miss a gap that needs orbitals or charges to order, or atoms to pair.", "Spin–orbit coupling, which is left out, can open a gap in a partly filled 4d or 5d shell.", "An atomic sphere holds only a third to three quarters of a 4d or 5d ion's spin.", "The remaining notes are on the crystal's structure and ground state.", "Without a U, r²SCAN can turn an insulating oxide or halide with moments into a metal.", "The magnetic orders were compared without spin–orbit coupling, which is strong on Rh, and can change which is lowest.", "r²SCAN can give a metal moments that are too large, or that the real one lacks, and can choose the wrong order."], "caution": "The crystal's structure or ground state is in some doubt; see the notes after the results.", "structure": {"cell": {"a": 7.153, "b": 9.978, "c": 3.093}, "sites": [["Zn", "2a", 0, 0, 0], ["Pt", "2b", 0.5, 0, 0], ["Rh", "4f", 0.25, 0.25, 0.5], ["O", "4j", 0, 0.1482, 0.5], ["O", "8p", 0.1954, 0.3668, 0]], "relaxed_in": "r²SCAN", "starting_structure": "a calculated one, made by putting other elements into a structure from the Materials Project or the Crystallography Open Database and relaxing it with the learned potential PET-OMat"}, "values": {"band_gap_eV": 0.0, "sizes_of_the_largest_moments_within_atomic_spheres_μB": {"Rh": 0.31, "Pt": 0.28, "O": 0.11}}, "ground_state": {"method": "r²SCAN", "program": "dft", "energy_above_hull_meV_per_atom": 47, "band_gap_eV": 0.0, "band_gap_with_spin_orbit_eV": 0.0, "magnetic_order": "ferromagnetic", "kind_of_order_is_decided_in_this_method": false}, "notes_on_the_results": {"notes": ["It isn't counted as a half-metal in HSE06: the majority spin has a gap of 2.07 eV, but the Fermi level lies at or beyond its lower edge.", "HSE06's result is from a start with a U on the d or f orbitals (but none in the result), which ends 13 meV per atom below the usual start, with no atom moved.", "The remaining notes are on the crystal's structure and ground state.", "The magnetic order is undecided, since the lowest states are too close to rank with confidence."]}, "run_times": {"this_property": ["HSE06 single point with band energies, 2 runs (10 atoms, 150 k-points, bands at 12 k-points, spin-polarised): 6.0 to 9.1 min each on 16 vCPUs (AMD EPYC).", "PBEsol+U single point (10 atoms, 45 k-points, spin-polarised): 11 s on 4 vCPUs (AMD EPYC).", "HSE06 single point (10 atoms, 150 k-points, spin-polarised): 89 s on 16 vCPUs (AMD EPYC).", "Together these used 4.4 vCPU-hours."]}}